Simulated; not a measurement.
{"formula": "Dy3Ga5O12", "space_group": "Ia-3d", "property": "the electronic and static permittivities, Born charges and optical vibrations at Γ", "method": {"name": "the dielectric response, starting from the crystal as relaxed in r²SCAN+D3", "program": "our DFT code", "run_in": "r²SCAN+D3", "as_run": ["Our DFT code calculated the response to a field and the vibrations at Γ by perturbation theory in r²SCAN+D3, for the relaxed crystal."], "by_quantity": ["birefringence: r²SCAN+D3, of the electrons alone, at long wavelengths; in size", "refractive index: r²SCAN+D3, of the electrons alone, at long wavelengths"], "in_general": "Perturbation theory gives the electronic permittivity and, except in most magnets, the Born charges. Where it can't take the ground state's functional, another stands in. Harmonic vibrations give the ions' part. Against measurements, r²SCAN's electronic permittivity was typically 5% off (HSE06's 2%), at worst 31% high or 66% low, and the top frequency 3%. Across 120 crystals, r²SCAN's static permittivity was typically 4% off below 20, and 21% above. Our DFT code gives the electrons' response and force constants. A repeat uses VASP. Our own scripts take slopes where runs give only forces or Berry phases, impose symmetry and sum rules, find the modes, and apply Gonze and Lee's formulas.", "caveats": ["Our PAW files hold the 4f electrons of Dy in the core, as those of a trivalent ion, so its 4f moments and levels are left out unless a method treats that shell by name."]}, "notes": ["Our DFT code calculated the response to a field and the vibrations at Γ by perturbation theory in r²SCAN+D3, for the relaxed crystal."], "values": {"electronic_permittivity": 3.85, "static_permittivity": 12.3, "refractive_index": 1.962, "birefringence": 0, "lowest_optical_vibration_at_Γ_in_cm⁻¹": 86, "highest_vibration_at_Γ_without_the_longitudinal_shift_in_cm⁻¹": 757, "highest_vibration_at_Γ_with_the_longitudinal_shift_in_cm⁻¹": 757}, "structure": {"cell": {"a": 12.233}, "sites": [["Dy", "24c", 0.125, 0, 0.25], ["Ga", "16a", 0, 0, 0], ["Ga", "24d", 0.375, 0, 0.25], ["O", "96h", 0.0277, 0.0559, 0.6499]], "relaxed_in": "r²SCAN+D3", "starting_structure": "a measured one from the Crystallography Open Database"}, "notes_on_the_results": {"notes": ["Electronic permittivity ε∞, with the ions held: 3.85. Well below the gap and above the vibrations, the mean gives a refractive index of 1.962.", "Born charges in e, as means over directions: Dy +3.81, Ga1 +3.33, Ga2 +2.78 (principal values +2.60, +2.60 and +3.13), O −2.20 (principal values −2.51, −2.09 and −2.00).", "Static permittivity, with the ions free and the cell held: 12.3. Of the 8.49 that the ions add to the mean, 3.32 comes from the vibration at 313 cm⁻¹ (kinetic energy 74% O and 19% Ga), 1.37 from that at 373 cm⁻¹ (75% O and 25% Ga) and 0.78 from that at 378 cm⁻¹ (74% O and 26% Ga). The lowest vibration that adds 0.1 or more is at 110 cm⁻¹ (67% Ga, 18% Dy and 15% O), and adds 0.53. The polar vibrations' mean frequency, weighted by what each adds and taken over inverse squares, is 240 cm⁻¹.", "Optical vibrations at Γ, without the longitudinal shift, run from 86 to 757 cm⁻¹, and number 237. The lowest one's kinetic energy is 82% Dy and 11% Ga, and the highest one's 90% O. With the field that a long polar wave brings, the polar vibrations reach 722 cm⁻¹ at most, so the highest frequency is still the 757 of one that isn't polar."]}, "run_times": {"this_calculation": ["Our DFT code, r²SCAN+D3 DFPT Γ-point phonons, permittivity and Born charges with their ground state (80 atoms, 3×3×3 k-mesh): 76 min on 16 vCPUs (AMD EPYC)."]}}